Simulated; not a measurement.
{"formula": "Sc2Cr4Al3C3", "space_group": "C2/c", "property": "relaxed structure and formation energy", "method": {"name": "r²SCAN", "program": "dft", "known_error": "On magnetic metals in our tests, it missed measured formation enthalpies by 0.08 eV per atom and volumes by 2% on average. Its competing phases and elements may have used any of our builds. Put on one zero, their energies agreed within 0.13 meV per atom in nine of ten, but about one magnetic run in fifty ended in another state."}, "notes": ["A learned potential took the relaxation's first steps, and DFT finished it. No distortion of lower symmetry was looked for, except any that an order of spins or orbitals brings, so the crystal may be unstable against one.", "The hull is built from a list of measured and predicted phases of these elements, in the same method. Most of those were relaxed by a learned potential and then loosely by DFT, which in a few left the potential's cell as it was.", "In our tests the cohesive energies of 22 transition metals missed by 0.4 eV per atom on average, and a compound carries its elements' errors in proportion.", "The states at the Fermi level are averaged over about 0.1 eV.", "A label such as Cr1 counts that element's sites, in the structure's order.", "r²SCAN puts the magnetic metals Cr, Fe and Co too low in energy beside many of their compounds, so one that has been made can seem unstable, most of all where that element is among its competing phases. In our tests, the formation energies of CoSb, Co₂P, Zr₂Co, HfCo₂, FeGe, FeSi and Cr₃Si lay about 0.1 to 0.2 eV per atom above measured ones, but those of Pt's alloys with Cr or Fe (CrPt₃, FePt, FePt₃ and Fe₃Pt) lay about as far below.", "r²SCAN can give a metal moments that are too large, or that the real one lacks, and can choose the wrong order."], "values": {"formation_energy_eV_per_atom": -0.408, "energy_above_hull_meV_per_atom": 0, "cohesive_energy_eV_per_atom": 5.04, "band_gap_eV": 0.0, "states_at_fermi_level_per_eV_per_atom": 0.3, "unenhanced_sommerfeld_coefficient_mJ_per_K2_per_mol_of_atoms": 0.71, "density_g_per_cm3": 4.51, "volume_Å3_per_atom": 12.74, "magnetic_order": "antiferromagnetic", "kind_of_order_is_decided_in_this_method": true, "net_moment_μB_per_formula_unit": 0.0, "dimensions_of_bonding": 3, "is_polar": false, "nearest_neighbours_Å": {"Cr–C": 1.97, "Sc–C": 2.28, "Al–Al": 2.62}, "neighbours": {"Sc": "3 C (1 at 2.28 and 2 at 2.29 Å), 8 Cr at 2.94 to 3.11 Å, 6 Al at 3.09 to 3.26 Å and 2 Sc at 3.31 and 3.58 Å", "Cr1 and Cr2": "3 C at 1.97 to 2.00 Å, 5 Cr at 2.64 to 3.07 Å, 3 Al at 2.70 to 2.74 Å and 4 Sc at 2.94 to 3.11 Å", "Al1 and Al2": "4 Al at 2.62 Å, 4 Cr at 2.70 to 2.74 Å and 4 Sc at 3.09 to 3.26 Å", "C1 and C2": "4 Cr at 1.97 to 2.00 Å and 2 Sc at 2.28 to 2.29 Å [CCr₄Sc₂ octahedron, angles 83 to 102°]"}, "lowest_mixture_of_other_formulas": [{"formula": "Sc2Al2C3", "space_group": "R-3m", "share_of_atoms": 0.583, "formation_energy_eV_per_atom": -0.597, "structure_is_from": "our own calculations"}, {"formula": "Cr4Al", "space_group": "I4/m", "share_of_atoms": 0.417, "formation_energy_eV_per_atom": -0.113, "structure_is_from": "Alexandria"}], "energy_above_that_mixture_meV_per_atom": -13}, "structure": {"cell": {"a": 9.067, "b": 5.243, "c": 13.227, "beta": 103.43}, "sites": [["Sc", "8f", 0.0422, 0.0799, 0.889], ["Cr", "8f", 0.1083, 0.4057, 0.0749], ["Cr", "8f", 0.2306, 0.4213, 0.4251], ["Al", "4e", 0, 0.4258, 0.25], ["Al", "8f", 0.2456, 0.1605, 0.2508], ["C", "4c", 0.25, 0.25, 0], ["C", "8f", 0.087, 0.2614, 0.4998]], "relaxed_in": "r²SCAN", "before_relaxation": {"source": "a calculated one from the Open Quantum Materials Database", "space_group": "C2/c", "cell": {"a": 9.027, "b": 5.233, "c": 13.141, "beta": 103.51}, "sites": [["Sc", "8f", 0.0399, 0.079, 0.8862], ["Cr", "8f", 0.1079, 0.4041, 0.0726], ["Cr", "8f", 0.2315, 0.4233, 0.4275], ["Al", "4e", 0, 0.422, 0.25], ["Al", "8f", 0.2474, 0.1619, 0.251], ["C", "4c", 0.25, 0.25, 0], ["C", "8f", 0.0869, 0.2608, 0.4999]]}}, "notes_on_the_results": {"notes": ["Through its 3 C, Sc shares edges with 1 Sc and 2 Cr, and corners with 1 Sc (Sc–C–Sc 180°) and 8 Cr. Through its 3 C, each Cr shares edges with 1 Sc and 2 Cr, and corners with 4 Sc and 5 Cr (Cr–C–Cr 96 to 180°). That count leaves out Al.", "The formation energy is relative to hcp Sc (ferromagnetic in r²SCAN, unlike the real metal; the moments lower that metal by about 40 meV per Sc atom), antiferromagnetic bcc Cr, fcc Al and graphite.", "Another structure of this formula, one from our own calculations in space group C2/m, is level with the crystal, and has nearly the same volume.", "The relaxed crystal is itself among the listed phases, one from OQMD."]}, "run_times": {"relaxation_and_ground_state": ["The learned potential PET-OMat, first guess at the structure, which DFT may not use (24 atoms): 9 s on 4 vCPUs (AMD EPYC).", "r²SCAN single point (24 atoms, 36 k-points, spin-polarised): 26 s on 4 vCPUs (AMD EPYC).", "r²SCAN single point, 28 runs: from 10 s (24 atoms, 120 k-points, light settings) to 3.5 min (48 atoms, 60 k-points, spin-polarised, light settings) on 16 vCPUs (AMD EPYC), summing to 18 min.", "r²SCAN relaxation, 3 runs (spin-polarised): from 48 s (24 atoms, 144 k-points, 5 steps) to 73 s (48 atoms, 72 k-points, 7 steps) on 16 vCPUs (AMD EPYC), summing to 2.9 min.", "r²SCAN single point with band energies (24 atoms, 297 k-points, bands at 203 k-points, spin-polarised): 2.2 min on 16 vCPUs (AMD EPYC).", "Together these used 6.3 vCPU-hours."]}}